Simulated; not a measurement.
{"formula": "Ba4GeSiS8", "space_group": "Pmc2_1", "property": "dielectric response", "method": {"name": "r²SCAN perturbation theory for the field, and r²SCAN+rVV10 finite displacements for the vibrations, at 0 K", "program": "dft", "known_error": "In our tests against measurements, in r²SCAN, electronic permittivities of main-group and closed-shell compounds were typically 4% too high (65 crystals), and static ones under 20 were 4% off (85, mostly measured at room temperature)."}, "notes": ["The indices and the reflectance, at normal incidence, hold well below the gap and above the vibrations, and the polarisability is by Clausius and Mossotti's relation. A single permittivity is a mean over directions, and the single index and the reflectance follow from the mean electronic permittivity. The principal indices are listed lowest first, and the birefringence is their spread.", "Tensors have x along a and y in the plane of a and b, and a Born tensor is that of the atom at its site's listed position, with a row for each direction of the field. An element's sites are numbered in the structure's order.", "The listed frequencies are harmonic, at Γ and transverse, with each degenerate set given once. Stability away from Γ wasn't calculated.", "The static permittivity is for a cell that keeps its shape, so it leaves out any part from a piezoelectric strain.", "The remaining notes are on the crystal's structure and ground state.", "The gap in r²SCAN+rVV10 is typically 20 to 30% too narrow, by our tests."], "values": {"static_permittivity": 14.9, "electronic_permittivity": 4.86, "ionic_permittivity": 10.0, "refractive_index": 2.2, "principal_refractive_indices": [2.152, 2.222, 2.237], "birefringence": 0.086, "reflectance_below_the_gap": 0.141, "electronic_polarisability_Å3_per_formula_unit": 49.6, "static_permittivity_tensor": [[18.7, 0, 0], [0, 13.3, 0], [0, 0, 12.6]], "electronic_permittivity_tensor": [[5.01, 0, 0], [0, 4.63, 0], [0, 0, 4.94]], "born_charges_e": [{"site": "Ba1", "mean": 2.79, "tensor": [[2.67, 0, 0], [0, 2.85, -0.03], [0, -0.1, 2.86]]}, {"site": "Ba2", "mean": 2.79, "tensor": [[2.77, 0, 0], [0, 2.4, 0.09], [0, 0.07, 3.19]]}, {"site": "Ba3", "mean": 2.79, "tensor": [[2.74, 0, 0], [0, 2.54, 0.02], [0, 0.04, 3.1]]}, {"site": "Ba4", "mean": 2.81, "tensor": [[2.65, 0, 0], [0, 2.94, 0.07], [0, -0.01, 2.85]]}, {"site": "Ge", "mean": 2.74, "tensor": [[2.99, 0, 0], [0, 2.33, 0.17], [0, 0.16, 2.91]]}, {"site": "Si", "mean": 2.73, "tensor": [[2.93, 0, 0], [0, 2.38, 0.12], [0, 0.13, 2.89]]}, {"site": "S1", "mean": -2.13, "tensor": [[-1.77, 0, 0], [0, -2.64, -0.32], [0, -0.32, -1.99]]}, {"site": "S2", "mean": -2.05, "tensor": [[-1.6, 0, 0], [0, -1.55, -0.07], [0, 0.04, -2.99]]}, {"site": "S3", "mean": -2.06, "tensor": [[-1.6, 0, 0], [0, -1.58, -0.06], [0, 0, -3.01]]}, {"site": "S4", "mean": -2.11, "tensor": [[-1.75, 0, 0], [0, -2.66, -0.27], [0, -0.34, -1.92]]}, {"site": "S5", "mean": -2.09, "tensor": [[-2.53, -0.46, 0.32], [-0.47, -1.75, 0.08], [0.25, 0.19, -1.98]]}, {"site": "S6", "mean": -2.07, "tensor": [[-2.49, -0.55, 0.37], [-0.45, -1.76, 0.09], [0.16, 0.19, -1.97]]}], "infrared_active_frequencies_cm-1": [30, 34, 41, 42, 49, 59, 61, 66, 68, 69, 72, 74, 76, 78, 83, 86, 89, 92, 101, 104, 105, 107, 110, 117, 119, 123, 126, 127, 132, 132, 136, 142, 143, 152, 160, 171, 186, 188, 189, 194, 198, 200, 207, 208, 223, 230, 243, 246, 246, 265, 265, 387, 388, 399, 400, 415, 416, 419, 425, 430, 528, 532, 536, 540, 548], "permittivity_that_each_adds": [0.37, 0.05, 0.04, 0.41, 0.0, 0.37, 0.57, 0.01, 1.65, 0.56, 0.0, 0.04, 0.0, 0.04, 1.26, 0.0, 0.22, 0.0, 0.01, 0.34, 0.0, 0.01, 0.54, 0.31, 0.13, 0.29, 0.35, 0.41, 0.07, 0.04, 0.33, 0.01, 0.04, 0.39, 0.01, 0.04, 0.0, 0.0, 0.05, 0.11, 0.0, 0.05, 0.0, 0.02, 0.21, 0.0, 0.02, 0.01, 0.02, 0.0, 0.03, 0.01, 0.05, 0.04, 0.05, 0.11, 0.0, 0.0, 0.06, 0.01, 0.08, 0.1, 0.09, 0.0, 0.0], "other_optical_frequencies_cm-1": [38, 52, 53, 60, 67, 70, 97, 107, 116, 122, 172, 188, 195, 243, 416, 533], "highest_polar_longitudinal_frequency_cm-1": 554}, "structure": {"cell": {"a": 6.797, "b": 12.151, "c": 8.944}, "sites": [["Ba", "2a", 0, 0.0796, 0], ["Ba", "2a", 0, 0.3285, 0.3545], ["Ba", "2b", 0.5, 0.1569, 0.6138], ["Ba", "2b", 0.5, 0.4207, 0.9607], ["Ge", "2a", 0, 0.3256, 0.7518], ["Si", "2b", 0.5, 0.1742, 0.2118], ["S", "2a", 0, 0.1539, 0.6685], ["S", "2a", 0, 0.3478, 0.9954], ["S", "2b", 0.5, 0.1542, 0.9765], ["S", "2b", 0.5, 0.3389, 0.2894], ["S", "4c", 0.2469, 0.1003, 0.3036], ["S", "4c", 0.2659, 0.3944, 0.6524]], "relaxed_in": "r²SCAN+rVV10", "starting_structure": "a calculated one from the Materials Project"}, "ground_state": {"method": "r²SCAN+rVV10", "program": "dft", "energy_above_hull_meV_per_atom": 10, "magnetic_order": "none"}, "notes_on_the_results": {"notes": ["Of the 10.0 that the ions add to the mean permittivity, 1.65 comes from the vibration at 68 cm⁻¹ (kinetic energy 64% S and 34% Ba) and 1.26 from that at 83 cm⁻¹ (83% S and 15% Ba). The lowest vibration that adds 0.1 or more is at 30 cm⁻¹ (60% Ba and 30% S), and adds 0.37. The polar vibrations' mean frequency, weighted by what each adds and taken over inverse squares, is 72 cm⁻¹.", "The lowest optical vibration's kinetic energy is 60% Ba and 30% S, and the highest one's 63% Si and 36% S."]}, "run_times": {"this_property": ["r²SCAN+rVV10 finite-difference Γ-point phonons with their ground state (28 atoms, 24 k-points): 14 min on 16 vCPUs (Intel Xeon).", "r²SCAN DFPT permittivity and Born charges with their ground state (28 atoms, 24 k-points, further k-points of its own for the field's response): 1.9 min on 16 vCPUs (Intel Xeon).", "Together these used 4.3 vCPU-hours."]}}